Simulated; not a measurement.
{"formula": "C4H14Br2N2", "space_group": "P2_1/c", "property": "effective masses", "method": {"name": "r²SCAN+rVV10 without spin–orbit coupling or phonons, as the bare bands' conductivity masses, averaged over each edge's carriers at 300 K", "program": "The DFT code and BoltzTraP2 26.3.1", "known_error": "We have no test on crystals of molecules, whose masses depend strongly on the functional, and whose real carriers often hop as small polarons."}, "notes": ["A carrier's mass is the harmonic mean over directions.", "The distance to the next band is the least at one k-point, among the states within 0.1 eV of the edge.", "Coordinates of k are in the reciprocal axes of the conventional cell.", "The remaining notes are on the crystal's structure and ground state.", "In a crystal of molecules, the gap in r²SCAN+rVV10 was typically 35 to 45% narrower than by G₀W₀ in our tests."], "values": {"electron_mass_mₑ": 0.97, "electron_masses_by_direction_mₑ": {"at 18° from the normal to the bc plane": 0.64, "at 18° from c": 1.1, "along b": 1.5}, "electron_density_of_states_mass_mₑ": 1.0, "effective_density_of_conduction_states_at_300_K_per_cm3": 2.6e+19, "conduction_bottom_at": "Γ", "distance_to_the_next_conduction_band_eV": 0.47, "hole_mass_mₑ": 2.3, "hole_masses_by_direction_mₑ": {"at 20° from c": 1.1, "at 20° from the normal to the bc plane": 4.0, "along b": 4.8}, "hole_density_of_states_mass_mₑ": 2.6, "effective_density_of_valence_states_at_300_K_per_cm3": 1.1e+20, "valence_top_at": "zone-boundary point k = (0.5, 0, 0)", "distance_to_the_next_valence_band_eV": 0.03}, "structure": {"cell": {"a": 4.578, "b": 8.494, "c": 11.191, "beta": 93.37}, "sites": [["C", "4e", 0.0775, 0.2021, 0.0713], ["C", "4e", 0.0983, 0.5599, 0.4717], ["H", "4e", -0.0072, 0.5798, 0.8499], ["H", "4e", 0.1848, 0.2582, -0.0023], ["H", "4e", 0.2042, 0.5065, 0.3963], ["H", "4e", 0.2206, 0.7227, 0.8061], ["H", "4e", 0.2419, 0.1701, 0.1419], ["H", "4e", 0.2711, 0.5977, 0.5374], ["H", "4e", 0.268, 0.6384, 0.9424], ["N", "4e", 0.1152, 0.6772, 0.8778], ["Br", "4e", 0.3866, 0.603, 0.1598]], "relaxed_in": "r²SCAN+rVV10", "starting_structure": "a measured one from the Crystallography Open Database"}, "ground_state": {"method": "r²SCAN+rVV10", "program": "dft", "energy_above_hull_meV_per_atom": 60, "magnetic_order": "none"}, "run_times": {"this_property": ["r²SCAN+rVV10 single point with band energies, 6 runs (44 atoms, 24 k-points): from 6 s (bands at 19 k-points) to 21 s (bands at 281 k-points) on 16 vCPUs (AMD EPYC), summing to 92 s.", "BoltzTraP2, band interpolation and Boltzmann transport (44 atoms, 11 bands, 558 irreducible k-points): 22 s on 4 vCPUs (AMD EPYC).", "Together these used 26 vCPU-minutes."]}}